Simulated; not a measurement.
{"series": "Permittivity and gap: perovskite AZrO₃ with 1 Sc for Zr and 1 F for O in 8 formula units, in the lowest arrangement found, stress-free", "what_changes": "A", "about": "These values are gathered from the members' own records, and the series may have further members that aren't given here. A pair of members is compared in the methods that have both. The methods disagree on it if two put it in opposite orders, each by more than any stated margin, and it's otherwise too close to tell if one is within that margin. Signs are counted likewise. A percentage is null where the mean size is within the margin. Agreement between methods doesn't show that they're right.", "quantities": [{"quantity": "1000 over the mean static permittivity", "methods_and_checks": ["DFT in VASP at 0 K, in small ordered cells, from structures that the learned potential PET-MAD proposed. Each functional has its own relaxations. A ferroelectric cell's permittivity is that of one frozen domain. So a dopant or strain that makes it more polar can lower it here, and yet raise it at room temperature, by bringing the Curie point nearer. No such permittivity has a check against measurements. Of the checks against measurements that bear on such cells, r²SCAN+rVV10 passed 2 and missed 1, as the members' records say. It missed the check of changes with doping and alloying. A doped cell is one arrangement in one shape of cell, either of which can decide the sign of a change."], "members": [{"member": "Ba", "note": "By formal charges, its ions' shifts give a polarisation in µC/cm² of 1.9 in r²SCAN+rVV10, 2 in PBEsol and 2 in the LDA. Its own record lists a doubt.", "r²SCAN+rVV10": 23.0, "PBEsol": 20.4, "LDA": 23.2}, {"member": "Sr", "note": "By formal charges, its ions' shifts give a polarisation in µC/cm² of 1.7 in r²SCAN+rVV10, 1.7 in PBEsol and 1.7 in the LDA. Its own record lists a doubt.", "r²SCAN+rVV10": 32.7, "PBEsol": 30.4, "LDA": 34.0}], "agreement": {"margin": 0.5, "all methods": {"on_each_member's_sign": {"agree": 2, "disagree": 0}, "on_each_pair's_order": {"agree": 1, "disagree": 0}}, "PBEsol against r²SCAN+rVV10": {"on_each_member's_sign": {"agree": 2, "disagree": 0}, "on_each_pair's_order": {"agree": 1, "disagree": 0}, "mean_difference": -2.45, "mean_absolute_difference_as_percent_of_the_mean_size": 8.8, "mean_absolute_difference_in_changes_between_members_as_percent_of_their_mean_size": 3.1}, "LDA against r²SCAN+rVV10": {"on_each_member's_sign": {"agree": 2, "disagree": 0}, "on_each_pair's_order": {"agree": 1, "disagree": 0}, "mean_difference": 0.75, "mean_absolute_difference_as_percent_of_the_mean_size": 2.7, "mean_absolute_difference_in_changes_between_members_as_percent_of_their_mean_size": 11.3}}}, {"quantity": "the permittivity between fields of ±1 MV/cm along the most polarisable axis", "methods_and_checks": ["DFT in VASP at 0 K, in small ordered cells, from structures that the learned potential PET-MAD proposed. Each functional has its own relaxations. For such cells it has no check against measurements. A doped cell is one arrangement in one shape of cell, either of which can decide the sign of a change."], "members": [{"member": "Ba", "note": "Its own record lists a doubt.", "r²SCAN+rVV10": 44.9, "PBEsol": 52.4, "LDA": 45.6}, {"member": "Sr", "note": "Its own record lists a doubt.", "r²SCAN+rVV10": 32.2, "PBEsol": 35.6, "LDA": 31.8}], "agreement": {"margin": 1.3, "all methods": {"on_each_member's_sign": {"agree": 2, "disagree": 0}, "on_each_pair's_order": {"agree": 1, "disagree": 0}}, "PBEsol against r²SCAN+rVV10": {"on_each_member's_sign": {"agree": 2, "disagree": 0}, "on_each_pair's_order": {"agree": 1, "disagree": 0}, "mean_difference": 5.45, "mean_absolute_difference_as_percent_of_the_mean_size": 14.1, "mean_absolute_difference_in_changes_between_members_as_percent_of_their_mean_size": 32.3}, "LDA against r²SCAN+rVV10": {"on_each_member's_sign": {"agree": 2, "disagree": 0}, "on_each_pair's_order": {"agree": 1, "disagree": 0}, "mean_difference": 0.15, "mean_absolute_difference_as_percent_of_the_mean_size": 1.4, "mean_absolute_difference_in_changes_between_members_as_percent_of_their_mean_size": 8.7}}}, {"quantity": "the gap, in eV", "methods_and_checks": ["DFT in VASP at 0 K, in small ordered cells, from structures that the learned potential PET-MAD proposed. Each functional has its own relaxations, but for the hybrids and any G₀W₀, which are on the r²SCAN+rVV10 structures. Of the checks against measurements that bear on such cells, HSE06 passed 1 and missed none, as the members' records say. A doped cell is one arrangement in one shape of cell, either of which can decide the sign of a change."], "members": [{"member": "Ba", "note": "Its own record lists a doubt.", "r²SCAN+rVV10": 3.66, "PBEsol": 3.17, "LDA": 3.21, "HSE06": 4.68, "dielectric-dependent hybrid": 5.04}, {"member": "Sr", "note": "Its own record lists a doubt.", "r²SCAN+rVV10": 4.24, "PBEsol": 3.72, "LDA": 3.73, "HSE06": 5.32, "dielectric-dependent hybrid": 5.79}], "agreement": {"margin": 0.02, "all methods": {"on_each_member's_sign": {"agree": 2, "disagree": 0}, "on_each_pair's_order": {"agree": 1, "disagree": 0}}, "PBEsol against r²SCAN+rVV10": {"on_each_member's_sign": {"agree": 2, "disagree": 0}, "on_each_pair's_order": {"agree": 1, "disagree": 0}, "mean_difference": -0.505, "mean_absolute_difference_as_percent_of_the_mean_size": 12.8, "mean_absolute_difference_in_changes_between_members_as_percent_of_their_mean_size": 5.2}, "LDA against r²SCAN+rVV10": {"on_each_member's_sign": {"agree": 2, "disagree": 0}, "on_each_pair's_order": {"agree": 1, "disagree": 0}, "mean_difference": -0.48, "mean_absolute_difference_as_percent_of_the_mean_size": 12.2, "mean_absolute_difference_in_changes_between_members_as_percent_of_their_mean_size": 10.3}, "HSE06 against r²SCAN+rVV10": {"on_each_member's_sign": {"agree": 2, "disagree": 0}, "on_each_pair's_order": {"agree": 1, "disagree": 0}, "mean_difference": 1.05, "mean_absolute_difference_as_percent_of_the_mean_size": 26.6, "mean_absolute_difference_in_changes_between_members_as_percent_of_their_mean_size": 10.3}, "dielectric-dependent hybrid against r²SCAN+rVV10": {"on_each_member's_sign": {"agree": 2, "disagree": 0}, "on_each_pair's_order": {"agree": 1, "disagree": 0}, "mean_difference": 1.46, "mean_absolute_difference_as_percent_of_the_mean_size": 37.1, "mean_absolute_difference_in_changes_between_members_as_percent_of_their_mean_size": 29.3}}}]}